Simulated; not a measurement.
{"formula": "ScIrGa4", "space_group": "Cmcm", "property": "plasma frequency and Fermi velocity", "method": {"name": "r²SCAN", "program": "The DFT code and BoltzTraP2 26.3.1", "known_error": "In our tests on 28 metals, its plasma frequencies missed the measured ones by 13% in the median and were mostly too high, most of all in the magnets Fe and FeSn, at 1.7 and 2.6 times the measured."}, "notes": ["BoltzTraP2 interpolated the bands from 1224 irreducible k-points. The sums over the Fermi surface are at 300 K, without spin–orbit coupling. The plasma frequency is Drude's, unscreened. All electrons are taken to have one mean free path λ, which isn't calculated. Correlations that make electrons heavier are left out."], "values": {"plasma_frequency_eV": 4.74, "rms_fermi_velocity_1e5_m_per_s": 6.96, "resistivity_times_mean_free_path_1e-16_ohm_m2": 15.8, "lowest_plasma_frequency_eV": 3.51, "highest_plasma_frequency_eV": 5.85, "resistivity_times_mean_free_path_along_best_axis_1e-16_ohm_m2": 10.4, "resistivity_times_mean_free_path_along_worst_axis_1e-16_ohm_m2": 27.1}, "structure": {"cell": {"a": 4.137, "b": 14.939, "c": 6.599}, "sites": [["Sc", "4c", 0, 0.3682, 0.25], ["Ir", "4c", 0, 0.7201, 0.25], ["Ga", "4a", 0, 0, 0], ["Ga", "4c", 0, 0.5557, 0.25], ["Ga", "8f", 0, 0.177, 0.0457]], "relaxed_in": "r²SCAN", "starting_structure": "a calculated one from the Alexandria database"}, "ground_state": {"method": "r²SCAN", "program": "dft", "energy_above_hull_meV_per_atom": 71, "magnetic_order": "none"}, "notes_on_the_results": {"notes": ["The plasma frequency is 5.85 eV along a, 4.59 along c and 3.51 along b, with a root mean square of 4.74. On their own k-mesh, these sums have 0.30 states per eV and atom at the Fermi level.", "The resistivity times λ is 10.4 × 10⁻¹⁶ Ω m² along a, 17.7 along c and 27.1 along b, with a harmonic mean of 15.8."]}, "run_times": {"this_property": ["r²SCAN single point with band energies, 7 runs (12 atoms, 240 k-points): from 11 s (bands at 83 k-points) to 41 s (bands at 1,224 k-points) on 16 vCPUs (AMD EPYC), summing to 2.2 min.", "BoltzTraP2, band interpolation and Boltzmann transport, 4 runs (12 atoms, 6 bands): from 8 s (83 irreducible k-points) to 18 s (1,224 irreducible k-points) on 4 vCPUs (AMD EPYC), summing to 47 s.", "Together these used 39 vCPU-minutes."]}}